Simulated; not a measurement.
{"formula": "La2Cu4AlGe3", "space_group": "P-4m2", "property": "orbital make-up of the electronic states", "method": {"name": "r²SCAN, with Löwdin's projections of the states", "program": "our DFT code", "known_error": "In our tests on 61 crystals, our DFT code and VASP agreed within 0.05 eV on a centre and 1 point on a share nine times in ten, but another choice of orbitals often changes a share by 10 to 60% of itself, and typically moves a centre by 0.1 eV, or by 0.3 for an early metal's d and 0.7 for a metal's p."}, "notes": ["Our DFT code projects the states on free atoms' orbitals, made orthogonal by Löwdin's method, and our own script averages over energy, so counts and shares are approximate.", "A shell's centre is the mean energy of the middle 80% of its filled states, over all its element's atoms, and its marks are the means around their 10% and 90% points. Its count includes its share of the bonds, so a formally empty shell has one too.", "Energies are from the Fermi level, and states are counted down to −12 eV, or −17 for La 5d, Al 3p, Ge 4s and Ge 4p. A shell may have gaps between its marks, so its centre is a mean and needn't be a level. Weight in a distant band can pull a mark far out, and the centre too.", "Densities of states are of both spins, and are converged to about 5%, except beside narrow peaks and in dips. Those at the Fermi level are averaged over about 0.1 eV, so beside a steep edge they take in its tail.", "The rest of the states lies in shells that aren't named, such as most elements' outer s, or in no orbital, as between the atoms. Most metals' empty p shells aren't projected on, so their neighbours' counts and shares take in part of that weight.", "The d shell of La is wide enough to take in part of the neighbours' states, so its weight in the filled states and at the Fermi level can be too high.", "The f shell of La is empty in the free atom, so its count is mixed in from other states, and its weight in the filled states and at the Fermi level depends much on the projection."], "structure": {"cell": {"a": 4.196, "c": 10.261}, "sites": [["La", "2g", 0, 0.5, 0.242], ["Cu", "1a", 0, 0, 0], ["Cu", "1b", 0.5, 0.5, 0], ["Cu", "2g", 0, 0.5, 0.6321], ["Al", "1c", 0.5, 0.5, 0.5], ["Ge", "1d", 0, 0, 0.5], ["Ge", "2g", 0, 0.5, 0.8715]], "relaxed_in": "r²SCAN", "starting_structure": "a calculated one from the Alexandria database"}, "values": {"filled_shells": {"La 5d": {"electrons_per_atom": 2.3, "centre_eV": -2.52, "lower_mark_eV": -7.6, "upper_mark_eV": -0.4}, "La 4f": {"electrons_per_atom": 0.2, "centre_eV": -1.88, "lower_mark_eV": -5.1, "upper_mark_eV": -0.2}, "Cu 3d": {"electrons_per_atom": 9.7, "centre_eV": -3.43, "lower_mark_eV": -4.3, "upper_mark_eV": -2.4}, "Al 3p": {"electrons_per_atom": 2.3, "centre_eV": -3.27, "lower_mark_eV": -9.1, "upper_mark_eV": -0.6}, "Ge 4s": {"electrons_per_atom": 1.4, "centre_eV": -8.77, "lower_mark_eV": -10.1, "upper_mark_eV": -3.5}, "Ge 4p": {"electrons_per_atom": 3.2, "centre_eV": -2.94, "lower_mark_eV": -5.7, "upper_mark_eV": -0.7}}, "states_at_the_fermi_level_per_eV_per_atom": 0.37, "mean_states_per_eV_per_atom_in_ranges_from_the_fermi_level": {"−1.5 to 0 eV": 0.53, "−0.3 to 0 eV": 0.37, "0 to 0.3 eV": 0.37, "0 to 1.5 eV": 0.27}, "shares_at_the_fermi_level_percent": {"La 5d": 31, "Ge 4p": 30, "Cu 3d": 15, "Al 3p": 9, "La 4f": 5, "Ge 4s": 2, "the rest": 9}, "states_at_the_fermi_level_per_eV_per_atom_of_its_element": {"La 5d": 0.56, "La 4f": 0.086, "Cu 3d": 0.14, "Al 3p": 0.33, "Ge 4s": 0.026, "Ge 4p": 0.37}}, "ground_state": {"method": "r²SCAN", "program": "our DFT code", "energy_above_hull_meV_per_atom": 23, "magnetic_order": "none"}, "notes_on_the_results": {"notes": ["Within 1.5 eV of the Fermi level the density of states, per eV and atom and averaged over about 0.1 eV, is highest (0.67) at −1.35 eV. Within 1.5 eV of the Fermi level it is lowest (0.082) at +1.10 eV."]}, "run_times": {"this_property": ["Our DFT code, r²SCAN single point with density of states (10 atoms, 324 k-points, 1,792-point k-mesh for the density of states): 37 s on 16 vCPUs (AMD EPYC)."]}}